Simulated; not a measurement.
{"step": "SiH2Cl2* → SiHCl2* + H*", "face": "C54-TiSi₂(111)", "about": "Part of a network of reactions for the thermal atomic layer deposition of TiSi2 on itself. The slab was cut from the crystal at rev-vdW-DF2's lattice (a = 4.805, b = 8.267, c = 8.541 Å), and is 6.9 Å thick, with its lowest 42% of atoms held and Si outermost. In rev-vdW-DF2 it had the lowest surface energy of 26 endings of 9 low-index faces that aren't polar, each in its smallest cell, at chemical potentials midway between those of the film's equilibria with its two neighbouring solids. In rev-vdW-DF2's tests of this slab with Cl, CO and an adatom, a finer k-mesh than the energies' moved an energy of adsorption by up to 0.01 eV (1.1%), a wider cell (where the site was the same) by 0.006 eV (0.5%), and more held layers by 0.04 eV (3.5%), where the percentages are of those energies' mean size. The film is taken to be this form of the crystal, though it may grow in another, or be amorphous.", "method": "Plane-wave PAW DFT in our DFT code. rev-vdW-DF2 made the structures and vibrations, from starts that learned potentials proposed, and r²SCAN+rVV10, optB88-vdW and RPBE are single points on those structures. optB88-vdW is close kin to rev-vdW-DF2, so their agreement shows little, and RPBE has no dispersion, so it binds large fragments too weakly. A star marks what is adsorbed. Each fragment is alone in its cell on a clean face, where a film that grows is crowded and rough. Energies are electronic, with no zero-point energy unless they say so. The slab is Ti24Si48, with its lowest 30 atoms held, in a cell of 1.36 nm² by 22.5 Å, with a dipole correction. Its k-mesh is 2×2 shifted for structures and 3×3 for energies, which are extrapolated from a Gaussian smearing of 0.2 eV. Each energy had a search for lower electronic states. rev-vdW-DF2's also tested for a magnet, and the other methods have spin only where it found one. Wavenumbers are with the slab held still, so by the reduced mass the stretch of a bond to one of its atoms is too low, by up to about half where that atom is much the lighter. Reactants and products are each at their lowest found, and apart, from runs that aren't among those timed here. For a metal complex that any cycle doses, a whole silane, H2, O2, O3 and N2O, that is only among the forms in which it lands from the gas. Free molecules and solids were relaxed in rev-vdW-DF2 too, in cells and meshes of their own, and each method has one cutoff for them and the slab. Atoms count as bonded within 1.22 times the sum of their covalent radii plus 0.1 Å, and hollows of different stacking aren't told apart.", "search": "The learned potential PET-MAD began 18 scans and 40 guesses with the bonds half made, and refined the lowest, which it also tried at 24 other places. Another learned potential climbed from 32 copies of the lowest tops. DFT tried 3 of the lowest paths, and a lower one may exist. Moves between sites and conformers are taken to be faster than the step. One calculator jumped between all these structures, which is the likely cause of any warning on its trajectory's energy.", "known_errors": ["Against 15 barriers of small molecules on Ru, Rh, Ir and NiAl, derived from measurements (three are those of functionals that match molecular beams, one of them RPBE), the mean absolute error was 0.41 eV (46% of the mean size) in rev-vdW-DF2, 0.50 (55%) in r²SCAN+rVV10, 0.35 (39%) in optB88-vdW and 0.16 (18%) in RPBE. On average rev-vdW-DF2 put the 7 from the gas 0.56 eV (77%) too low, the 5 splittings on the surface 0.29 eV (31%) too low and the 3 recombinations 0.28 eV (22%) too high. In rev-vdW-DF2, 29 differences between them of over 0.2 eV (0.87 on average) were 58% off, and 86% had the right sign. So rev-vdW-DF2 missed our pass mark (0.2 eV and 25%, with differences under 50% off and 85% right in sign). RPBE met it. Trends between faces are barely tested. No measured case had a halogen, a precursor or a large ligand, or was on Mo or a silicide.", "A random 162 steps were searched again on PET-MAD alone, about three times as hard and from another seed. In rev-vdW-DF2 its top was over 0.1 eV lower (about 14% of a typical barrier) in 24, and that much higher in 11. Only 10 of the lower ones were converged saddles that lead to the products, and those were at most 0.5 eV lower.", "As a test of the program alone, VASP made r²SCAN+rVV10 single points on the same structures for 1099 steps of smaller fragments without spin. Its barriers differed from our DFT code's by a mean 0.004 eV (0.6% of their mean size), and by at most 0.03."], "outcome": "On the lowest proposed path DFT found no saddle, and its start relaxed straight to the products. The top is no stationary point: DFT relaxed it with its reacting coordinates held where PET-MAD's path was highest, and with springs on any other bond within the adsorbate that was about to part.", "top_above_the_reactants_eV": {"rev-vdW-DF2": -0.06, "r²SCAN+rVV10": -0.06, "optB88-vdW": -0.08, "RPBE": -0.12, "range": "0.06 eV, of values near zero (0.02 eV without RPBE)"}, "top_above_the_free_molecule_eV": {"rev-vdW-DF2": -0.53, "r²SCAN+rVV10": -0.53, "optB88-vdW": -0.5, "RPBE": 0.23, "range": "0.76 eV, 170% of their mean size (0.03 eV without RPBE)", "signs": "differ, but only by RPBE's"}, "reaction_energy_eV": {"rev-vdW-DF2": -0.51, "r²SCAN+rVV10": -0.47, "optB88-vdW": -0.53, "RPBE": -0.44, "range": "0.09 eV, 18% of their mean size (0.06 eV without RPBE)", "signs": "agree"}, "rates": {"about": "By transition-state theory, at kT/h over the highest in free energy of the top and the two sides, with no tunnelling, diffusion or count of equivalent paths. Where two fragments meet, a constant is per site, and is to be multiplied by both coverages. The adsorbate's atoms vibrate harmonically on a rigid slab, with imaginary modes and those under 50 cm⁻¹ raised to that, which understates the entropy of what is loosely bound.", "°C": [200, 300, 400], "forward": {"rev-vdW-DF2_zero_point_change_to_the_top_eV": 0.03, "rev-vdW-DF2_prefactor_over_the_top_at_300_°C_per_s": "2.3e+12", "log10_rate_constant_per_s": {"rev-vdW-DF2": [12.7, 12.7, 12.6], "r²SCAN+rVV10": [12.7, 12.7, 12.6], "optB88-vdW": [12.9, 12.8, 12.8], "RPBE": [13.0, 13.1, 13.1], "range": [0.3, 0.4, 0.5], "range_without_RPBE": [0.2, 0.1, 0.2]}}, "backward": {"rev-vdW-DF2_zero_point_change_to_the_top_eV": 0.02, "rev-vdW-DF2_prefactor_over_the_top_at_300_°C_per_s": "3.0e+12", "log10_rate_constant_per_s": {"rev-vdW-DF2": [7.6, 8.4, 9.0], "r²SCAN+rVV10": [7.9, 8.7, 9.3], "optB88-vdW": [7.5, 8.4, 9.0], "RPBE": [8.6, 9.5, 10.0], "range": [1.1, 1.1, 1.0], "range_without_RPBE": [0.4, 0.3, 0.3]}}, "from_the_gas": {"about": "Of an ideal gas that is trapped at every collision, and then either leaves or takes this step, on 15 sites a nm².", "collisions_per_site_and_s_at_10_Pa": [8000.0, 7300.0, 6700.0], "log10_chance_per_collision": {"rev-vdW-DF2": [0.0, -0.1, -0.4], "r²SCAN+rVV10": [0.0, -0.1, -0.4], "optB88-vdW": [0.0, -0.2, -0.5], "RPBE": [-7.2, -6.4, -5.8], "range": [7.2, 6.3, 5.4], "range_without_RPBE": [0.0, 0.1, 0.1]}}}, "in_rev-vdW-DF2": {"apart": {"SiH2Cl2*": "Si to 2 Si and 1 Ti; H to 1 Si and 1 Ti", "SiHCl2*": "Si to 1 Ti", "H*": "H to 1 Si and 1 Ti"}, "along_the_path": {"top": {"eV_against_the_top_on_the_structures_mesh": 0.0, "parting_Si2–H3_Å": 1.59, "bonded": "Si to 1 Si and 1 Ti; H to 1 Ti"}, "after": {"eV_against_the_top_on_the_structures_mesh": -0.12, "parting_Si2–H3_Å": 2.12, "bonded": "Si to 1 Si and 1 Ti; H to 1 Si and 1 Ti"}}, "at_the_top": {"bonds_to_the_slab_Å": {"Si2–Ti(s)": [2.82], "Si2–Si(s)": [2.92], "H3–Ti(s)": [1.85]}, "own_bonds_Å": {"Cl1–Si2": 2.1, "Si2–H3": 1.59, "Si2–H4": 1.49, "Si2–Cl5": 2.08}, "bader_charge_e": -0.3, "bader_charges_e": {"Cl1": -0.73, "Si2": 2.42, "H3": -0.64, "H4": -0.62, "Cl5": -0.74}, "work_function_eV": {"clean": 4.68, "with_it": 4.95}, "d_band_centre_of_the_bonded_atoms_when_clean_eV": 1.13, "largest_move_of_a_slab_atom_Å": 0.12, "wavenumbers_cm-1": "20 27 34 40 113 180 239 430 477 554 646 737 1113 1587 2150", "structure_Å": "Cl1 0.00 0.00 2.99; Si2 -1.46 -1.04 1.90; H3 -0.47 -1.36 0.70; H4 -2.71 -0.31 2.21; Cl5 -1.53 -2.91 2.83; Ti(s) -1.27 -0.91 -0.91; Si(s) -2.97 -2.61 -0.04"}}, "notes": ["Another path has a saddle in rev-vdW-DF2, at +0.10 eV from this top.", "In RPBE the reactant lies above the free molecule at this structure, so that method's rates here mean little.", "In rev-vdW-DF2, r²SCAN+rVV10, optB88-vdW, RPBE the top lies below the reactants or the products, so the barrier is only the rise to the higher of those."], "run_times": ["a search for a fragment's poses with the learned potential PET-MAD (77 atoms): 497 s on 16 vCPUs (AMD EPYC).", "a search for a step's saddles with the learned potential PET-MAD (77 atoms): 532 s on 16 vCPUs (AMD EPYC).", "rev-vdW-DF2 search for a saddle and its ends in our DFT code, with the learned potential PET-MAD choosing the steps, 2 runs (77 atoms): 245 to 837 s each on 16 vCPUs (AMD EPYC).", "rev-vdW-DF2 relaxation of a slab in our DFT code (72 atoms): 25 s on 16 vCPUs (AMD EPYC).", "rev-vdW-DF2 single point on a slab in our DFT code, with a search for lower electronic states, 3 runs (72 to 77 atoms): 15 to 242 s each on 16 vCPUs (AMD EPYC).", "r²SCAN+rVV10 single point on a slab in our DFT code, with a search for lower electronic states, 2 runs (72 to 77 atoms): 68 to 128 s each on 16 vCPUs (AMD EPYC).", "optB88-vdW single point on a slab in our DFT code, with a search for lower electronic states, 2 runs (72 to 77 atoms): 23 to 49 s each on 16 vCPUs (AMD EPYC).", "RPBE single point on a slab in our DFT code, with a search for lower electronic states, 2 runs (72 to 77 atoms): 31 to 46 s each on 16 vCPUs (AMD EPYC).", "searches for saddles and their ends with a learned potential, and not DFT (77 atoms): 9 s on one shared H100.", "rev-vdW-DF2 force constants of an adsorbate by finite differences in our DFT code (77 atoms): 353 s on 16 vCPUs (AMD EPYC)."]}